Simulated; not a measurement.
{"series": "Responses to fields and strains: ZnO with 4 X on cation sites, in a cell of 48 formula units, as a film at -2% strain", "what_changes": "the element X", "about": "These values are gathered from the members' own records, and the series may have further members that aren't given here. A pair of members is compared in the methods that have both. The methods disagree on it if two put it in opposite orders, each by more than any stated margin, and it's otherwise too close to tell if one is within that margin. Signs are counted likewise. A percentage is null where the mean size is within the margin. Agreement between methods doesn't show that they're right.", "quantities": [{"quantity": "the wurtzite phase's static permittivity along c", "methods_and_checks": ["DFT, for one domain at 0 K, from structures that the learned potential PET-MAD proposed. Each functional has its own relaxations. Against measurements, the static permittivity of stress-free cells in r²SCAN+rVV10 had errors of +12 to +18% (2 values) in ZnO and its alloys."], "members": [{"member": "Be", "r²SCAN+rVV10": 9.03, "r²SCAN": 9.18, "PBEsol": 10.1, "LDA": 9.42}, {"member": "Ca", "r²SCAN+rVV10": 9.08, "r²SCAN": 9.21, "PBEsol": 10.15, "LDA": 9.5}, {"member": "Cd", "note": "Its own record lists a doubt. In PBEsol the wurtzite phase's gap is under 0.6 eV, where a functional's error in the gap can weigh heavily on the responses.", "r²SCAN+rVV10": 9.46, "r²SCAN": 9.57, "PBEsol": 11.02, "LDA": 10.26}], "agreement": {"margin": 0.05, "all methods": {"on_each_member's_sign": {"agree": 3, "disagree": 0}, "on_each_pair's_order": {"agree": 2, "disagree": 0, "too_close_to_tell": 1}}, "r²SCAN against r²SCAN+rVV10": {"on_each_member's_sign": {"agree": 3, "disagree": 0}, "on_each_pair's_order": {"agree": 2, "disagree": 0, "too_close_to_tell": 1}, "mean_difference": 0.13, "mean_absolute_difference_as_percent_of_the_mean_size": 1.4, "mean_absolute_difference_in_changes_between_members_as_percent_of_their_mean_size": 9.3}, "PBEsol against r²SCAN+rVV10": {"on_each_member's_sign": {"agree": 3, "disagree": 0}, "on_each_pair's_order": {"agree": 2, "disagree": 0, "too_close_to_tell": 1}, "mean_difference": 1.23, "mean_absolute_difference_as_percent_of_the_mean_size": 13.4, "mean_absolute_difference_in_changes_between_members_as_percent_of_their_mean_size": 114.0}, "LDA against r²SCAN+rVV10": {"on_each_member's_sign": {"agree": 3, "disagree": 0}, "on_each_pair's_order": {"agree": 2, "disagree": 0, "too_close_to_tell": 1}, "mean_difference": 0.537, "mean_absolute_difference_as_percent_of_the_mean_size": 5.8, "mean_absolute_difference_in_changes_between_members_as_percent_of_their_mean_size": 95.3}}}, {"quantity": "the wurtzite phase's e33, in C/m²", "methods_and_checks": ["DFT, for one domain at 0 K, from structures that the learned potential PET-MAD proposed. Each functional has its own relaxations. Against measurements, the constants e of stress-free cells in r²SCAN+rVV10 had errors of +9 to +43% (3 values) in ZnO and its alloys."], "members": [{"member": "Be", "r²SCAN+rVV10": 1.04, "r²SCAN": 0.98, "PBEsol": 0.98, "LDA": 1.05}, {"member": "Ca", "r²SCAN+rVV10": 1.17, "r²SCAN": 1.1, "PBEsol": 1.06, "LDA": 1.14}, {"member": "Cd", "note": "Its own record lists a doubt. In PBEsol the wurtzite phase's gap is under 0.6 eV, where a functional's error in the gap can weigh heavily on the responses.", "r²SCAN+rVV10": 1.12, "r²SCAN": 1.06, "PBEsol": 1.06, "LDA": 1.13}], "agreement": {"margin": 0.015, "all methods": {"on_each_member's_sign": {"agree": 3, "disagree": 0}, "on_each_pair's_order": {"agree": 2, "disagree": 0, "too_close_to_tell": 1}}, "r²SCAN against r²SCAN+rVV10": {"on_each_member's_sign": {"agree": 3, "disagree": 0}, "on_each_pair's_order": {"agree": 3, "disagree": 0}, "mean_difference": -0.0633, "mean_absolute_difference_as_percent_of_the_mean_size": 5.7, "mean_absolute_difference_in_changes_between_members_as_percent_of_their_mean_size": 7.7}, "PBEsol against r²SCAN+rVV10": {"on_each_member's_sign": {"agree": 3, "disagree": 0}, "on_each_pair's_order": {"agree": 2, "disagree": 0, "too_close_to_tell": 1}, "mean_difference": -0.0767, "mean_absolute_difference_as_percent_of_the_mean_size": 6.9, "mean_absolute_difference_in_changes_between_members_as_percent_of_their_mean_size": 38.5}, "LDA against r²SCAN+rVV10": {"on_each_member's_sign": {"agree": 3, "disagree": 0}, "on_each_pair's_order": {"agree": 2, "disagree": 0, "too_close_to_tell": 1}, "mean_difference": -0.00333, "mean_absolute_difference_as_percent_of_the_mean_size": 1.5, "mean_absolute_difference_in_changes_between_members_as_percent_of_their_mean_size": 30.8}}}, {"quantity": "the wurtzite phase's d33 with its plane clamped, in pm/V", "methods_and_checks": ["DFT, for one domain at 0 K, from structures that the learned potential PET-MAD proposed. Each functional has its own relaxations. Against measurements, the constants d of stress-free cells in r²SCAN+rVV10 had errors of +71 to +122% (2 values) in ZnO and its alloys."], "members": [{"member": "Be", "r²SCAN+rVV10": 3.78, "r²SCAN": 3.6, "PBEsol": 3.68, "LDA": 3.61}, {"member": "Ca", "r²SCAN+rVV10": 5.09, "r²SCAN": 4.85, "PBEsol": 4.71, "LDA": 4.63}, {"member": "Cd", "note": "Its own record lists a doubt. In PBEsol the wurtzite phase's gap is under 0.6 eV, where a functional's error in the gap can weigh heavily on the responses.", "r²SCAN+rVV10": 4.47, "r²SCAN": 4.29, "PBEsol": 4.33, "LDA": 4.22}], "agreement": {"margin": 0.05, "all methods": {"on_each_member's_sign": {"agree": 3, "disagree": 0}, "on_each_pair's_order": {"agree": 3, "disagree": 0}}, "r²SCAN against r²SCAN+rVV10": {"on_each_member's_sign": {"agree": 3, "disagree": 0}, "on_each_pair's_order": {"agree": 3, "disagree": 0}, "mean_difference": -0.2, "mean_absolute_difference_as_percent_of_the_mean_size": 4.5, "mean_absolute_difference_in_changes_between_members_as_percent_of_their_mean_size": 4.6}, "PBEsol against r²SCAN+rVV10": {"on_each_member's_sign": {"agree": 3, "disagree": 0}, "on_each_pair's_order": {"agree": 3, "disagree": 0}, "mean_difference": -0.207, "mean_absolute_difference_as_percent_of_the_mean_size": 4.6, "mean_absolute_difference_in_changes_between_members_as_percent_of_their_mean_size": 21.4}, "LDA against r²SCAN+rVV10": {"on_each_member's_sign": {"agree": 3, "disagree": 0}, "on_each_pair's_order": {"agree": 3, "disagree": 0}, "mean_difference": -0.293, "mean_absolute_difference_as_percent_of_the_mean_size": 6.6, "mean_absolute_difference_in_changes_between_members_as_percent_of_their_mean_size": 22.1}}}, {"quantity": "the wurtzite phase's thickness coupling kt², in %", "methods_and_checks": ["DFT, for one domain at 0 K, from structures that the learned potential PET-MAD proposed. Each functional has its own relaxations. This quantity wasn't checked against measurements in ZnO."], "members": [{"member": "Be", "r²SCAN+rVV10": 4.7, "r²SCAN": 4.2, "PBEsol": 3.9, "LDA": 4.4}, {"member": "Ca", "r²SCAN+rVV10": 6.9, "r²SCAN": 6.2, "PBEsol": 5.3, "LDA": 5.9}, {"member": "Cd", "note": "Its own record lists a doubt. In PBEsol the wurtzite phase's gap is under 0.6 eV, where a functional's error in the gap can weigh heavily on the responses.", "r²SCAN+rVV10": 5.7, "r²SCAN": 5.1, "PBEsol": 4.5, "LDA": 5.0}], "agreement": {"margin": 0.15, "all methods": {"on_each_member's_sign": {"agree": 3, "disagree": 0}, "on_each_pair's_order": {"agree": 3, "disagree": 0}}, "r²SCAN against r²SCAN+rVV10": {"on_each_member's_sign": {"agree": 3, "disagree": 0}, "on_each_pair's_order": {"agree": 3, "disagree": 0}, "mean_difference": -0.6, "mean_absolute_difference_as_percent_of_the_mean_size": 10.4, "mean_absolute_difference_in_changes_between_members_as_percent_of_their_mean_size": 9.1}, "PBEsol against r²SCAN+rVV10": {"on_each_member's_sign": {"agree": 3, "disagree": 0}, "on_each_pair's_order": {"agree": 3, "disagree": 0}, "mean_difference": -1.2, "mean_absolute_difference_as_percent_of_the_mean_size": 20.8, "mean_absolute_difference_in_changes_between_members_as_percent_of_their_mean_size": 36.4}, "LDA against r²SCAN+rVV10": {"on_each_member's_sign": {"agree": 3, "disagree": 0}, "on_each_pair's_order": {"agree": 3, "disagree": 0}, "mean_difference": -0.667, "mean_absolute_difference_as_percent_of_the_mean_size": 11.6, "mean_absolute_difference_in_changes_between_members_as_percent_of_their_mean_size": 31.8}}}, {"quantity": "the wurtzite phase's C33, in GPa", "methods_and_checks": ["DFT, for one domain at 0 K, from structures that the learned potential PET-MAD proposed. Each functional has its own relaxations. Against measurements, the stiffness of stress-free cells in r²SCAN+rVV10 had errors of −19 to +14% (5 values) in ZnO and its alloys."], "members": [{"member": "Be", "r²SCAN+rVV10": 276.0, "r²SCAN": 272.0, "PBEsol": 265.0, "LDA": 292.0}, {"member": "Ca", "r²SCAN+rVV10": 230.0, "r²SCAN": 228.0, "PBEsol": 225.0, "LDA": 247.0}, {"member": "Cd", "note": "Its own record lists a doubt. In PBEsol the wurtzite phase's gap is under 0.6 eV, where a functional's error in the gap can weigh heavily on the responses.", "r²SCAN+rVV10": 252.0, "r²SCAN": 248.0, "PBEsol": 243.0, "LDA": 268.0}], "agreement": {"margin": 1.5, "all methods": {"on_each_member's_sign": {"agree": 3, "disagree": 0}, "on_each_pair's_order": {"agree": 3, "disagree": 0}}, "r²SCAN against r²SCAN+rVV10": {"on_each_member's_sign": {"agree": 3, "disagree": 0}, "on_each_pair's_order": {"agree": 3, "disagree": 0}, "mean_difference": -3.33, "mean_absolute_difference_as_percent_of_the_mean_size": 1.3, "mean_absolute_difference_in_changes_between_members_as_percent_of_their_mean_size": 4.3}, "PBEsol against r²SCAN+rVV10": {"on_each_member's_sign": {"agree": 3, "disagree": 0}, "on_each_pair's_order": {"agree": 3, "disagree": 0}, "mean_difference": -8.33, "mean_absolute_difference_as_percent_of_the_mean_size": 3.3, "mean_absolute_difference_in_changes_between_members_as_percent_of_their_mean_size": 13.0}, "LDA against r²SCAN+rVV10": {"on_each_member's_sign": {"agree": 3, "disagree": 0}, "on_each_pair's_order": {"agree": 3, "disagree": 0}, "mean_difference": 16.3, "mean_absolute_difference_as_percent_of_the_mean_size": 6.5, "mean_absolute_difference_in_changes_between_members_as_percent_of_their_mean_size": 2.2}}}]}